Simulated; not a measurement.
{"formula": "ScCoPtSn", "space_group": "F-43m", "property": "relaxed structure and formation energy", "method": {"name": "r²SCAN", "program": "our DFT code", "known_error": "On magnetic metals in our tests, it missed measured formation enthalpies by 0.08 eV per atom and volumes by 2% on average. Its competing phases and elements may have used any of our builds. Put on one zero, their energies agreed within 0.13 meV per atom in nine of ten, but about one magnetic run in fifty ended in another state."}, "notes": ["A learned potential took the relaxation's first steps, and DFT finished it. No distortion of lower symmetry was looked for, except any that an order of spins or orbitals brings, so the crystal may be unstable against one.", "The values with spin–orbit coupling rest on a further run, with no atom moved and the spins started along c. All the others leave it out. In our tests on six compounds, our DFT code and VASP differed by 0.01 eV per atom on average in the coupling's effect on the formation energy.", "The hull is built from a list of measured and predicted phases of these elements, in the same method. Most of those were relaxed by a learned potential and then loosely by DFT, which in a few left the potential's cell as it was.", "In our tests the cohesive energies of 22 transition metals missed by 0.4 eV per atom on average, and a compound carries its elements' errors in proportion.", "The states at the Fermi level are averaged over about 0.1 eV.", "Our list of phases has no other structure of this formula, so none was compared.", "r²SCAN puts the magnetic metals Cr, Fe and Co too low in energy beside many of their compounds, so one that has been made can seem unstable, most of all where that element is among its competing phases. In our tests, the formation energies of CoSb, Co₂P, Zr₂Co, HfCo₂, FeGe, FeSi and Cr₃Si lay about 0.1 to 0.2 eV per atom above measured ones, but those of Pt's alloys with Cr or Fe (CrPt₃, FePt, FePt₃ and Fe₃Pt) lay about as far below. r²SCAN puts grey tin, the reference for Sn, about 0.1 eV per atom too far below white tin, the metal (against the real difference in Mehl et al., arXiv:2010.07168). So a metal's formation energy can be about 0.1 eV too high for each Sn atom, as our fit to measured intermetallics also finds, with a wide scatter. That changes its energy above the hull only where elemental Sn is a competing phase.", "r²SCAN can give a metal moments that are too large, or that the real one lacks, and can choose the wrong order."], "structure": {"cell": {"a": 6.434}, "sites": [["Sc", "4a", 0, 0, 0], ["Co", "4c", 0.25, 0.25, 0.25], ["Pt", "4d", 0.75, 0.75, 0.75], ["Sn", "4b", 0.5, 0.5, 0.5]], "relaxed_in": "r²SCAN", "before_relaxation": {"source": "a calculated one from the Open Quantum Materials Database", "space_group": "F-43m", "cell": {"a": 6.443}, "sites": [["Sc", "4a", 0, 0, 0], ["Co", "4c", 0.25, 0.25, 0.25], ["Pt", "4d", 0.75, 0.75, 0.75], ["Sn", "4b", 0.5, 0.5, 0.5]]}}, "values": {"formation_energy_eV_per_atom": -0.704, "energy_above_hull_meV_per_atom": 127, "cohesive_energy_eV_per_atom": 5.13, "band_gap_eV": 0.0, "states_at_fermi_level_per_eV_per_atom": 0.23, "unenhanced_sommerfeld_coefficient_mJ_per_K2_per_mol_of_atoms": 0.53, "density_g_per_cm3": 10.42, "volume_Å3_per_atom": 16.65, "magnetic_order": "ferromagnetic", "kind_of_order_is_decided_in_this_method": true, "net_moment_μB_per_formula_unit": 1.93, "formation_energy_with_spin_orbit_eV_per_atom": -0.69, "band_gap_with_spin_orbit_eV": 0.0, "states_at_fermi_level_with_spin_orbit_per_eV_per_atom": 0.23, "dimensions_of_bonding": 3, "is_polar": false, "nearest_neighbours_Å": {"Co–Sn": 2.79, "Pt–Sn": 2.79, "Sc–Co": 2.79}, "neighbours": {"Sc": "4 Co at 2.79 Å, 4 Pt at 2.79 Å and 6 Sn at 3.22 Å", "Co": "4 Sc at 2.79 Å, 4 Sn at 2.79 Å and 6 Pt at 3.22 Å", "Pt": "4 Sn at 2.79 Å, 4 Sc at 2.79 Å and 6 Co at 3.22 Å", "Sn": "4 Co at 2.79 Å, 4 Pt at 2.79 Å and 6 Sc at 3.22 Å"}, "lowest_mixture_of_other_formulas": [{"formula": "ScPtSn", "space_group": "F-43m", "share_of_atoms": 0.75, "formation_energy_eV_per_atom": -1.107, "structure_is_from": "OQMD"}, {"formula": "Co", "share_of_atoms": 0.25}], "energy_above_that_mixture_meV_per_atom": 127}, "notes_on_the_results": {"notes": ["The formation energy is relative to hcp Sc (ferromagnetic in r²SCAN, unlike the real metal; the moments lower that metal by about 40 meV per Sc atom), ferromagnetic fcc Co (lower in r²SCAN than its usual form), fcc Pt and grey Sn.", "The ScPtSn in the mixture lies 28 meV per atom below a measured form, which is in space group P-62c (COD 7222598).", "Its electrons could fill whole bands, but these overlap the next by at least 0.86 eV."]}, "run_times": {"relaxation_and_ground_state": ["The learned potential PET-OMat, first guess at the structure, which DFT may not use (4 atoms): 7 s on 4 vCPUs (Intel Xeon).", "Our DFT code, r²SCAN single point, 6 runs: from 6 s (4 atoms, 5×5×5 k-mesh, spin-polarised) to 28 s (8 atoms, 432 k-points, spin-polarised, light settings) on 4 vCPUs (Intel Xeon), summing to 86 s.", "Our DFT code, r²SCAN single point, 4 runs (spin-polarised): from 10 s (16 atoms, 216 k-points, light settings) to 94 s (16 atoms, 864 k-points) on 16 vCPUs, summing to 2.6 min.", "Our DFT code, r²SCAN relaxation (4 atoms, 8×8×8 k-mesh, spin-polarised, 4 steps): 17 s on 4 vCPUs (Intel Xeon).", "Our DFT code, r²SCAN relaxation, 4 runs (spin-polarised): from 16 s (4 atoms, 15×15×15 k-mesh, 4 steps) to 43 s (8 atoms, 1,728 k-points, 4 steps) on 16 vCPUs, summing to 95 s.", "Our DFT code, r²SCAN single point with band energies, 3 runs (4 atoms, 3,456 k-points, spin-polarised): from 24 s (bands at 11 k-points) to 36 s (bands at 132 k-points) on 4 vCPUs (Intel Xeon), summing to 90 s.", "Our DFT code, r²SCAN single point with density of states (4 atoms, 13×13×13 k-mesh, spin-polarised): 24 s on 4 vCPUs (Intel Xeon).", "Our DFT code, r²SCAN+SOC single point with density of states (4 atoms, 13×13×13 k-mesh): 35 s on 16 vCPUs (Intel Xeon).", "Together these used 92 vCPU-minutes."]}}